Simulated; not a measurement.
{"material": "amorphous In₆₃Sn₃₂Mg₅ oxide", "family": "amorphous oxide semiconductors", "design": {"base": "In", "second": "Sn", "second_percent": 32, "third": "Mg", "third_percent": 5, "fourth": null, "fourth_percent": 0}, "nominal_atomic_percent": {"In": 23.91, "Mg": 1.9, "O": 62.05, "Sn": 12.14}, "method": "One cell of this glass, which learned potentials quenched from the melt and DFT then relaxed. One cell's values scatter about the glass's. Springs kept the hot anions from pairing. So fast a quench leaves more disorder than a real glass has, and the composition may really crystallise or unmix. VASP then calculated the cells in r²SCAN+rVV10 at one k-point, without spin. A cell counts as relaxed if no force is over 0.15 eV/Å. A learned potential proposes how the ions follow a strain or a field, and directions in which it slides are pinned. That can leave one cell's modulus a fifth too high. The moduli are Voigt's averages, an upper bound. Neighbours are counted within 1.32 times the cation's usual distance to its three nearest anions, and their means are over the cations. The mean bond length averages each kind of bond's median. The formation energy is from the elements' crystals and molecules, whose runs had their own cutoff and k-meshes, with no correction. The electrons' responses are plain r²SCAN's. The spectrum is of independent electrons on a finer mesh, with the empty bands raised by HSE06's shift. Tauc's line is fitted where α is 30,000 to 200,000 per cm, and no gap is given where it ends well below the cells' lowest transitions. The index is at 633 nm, from ε∞ in a finite field, with that spectrum's dispersion.", "check_against_measurements": {"summary": "Against measurements on dense films and bulk glasses of oxides and oxynitrides, this method's mean error, and its root-mean-square error in a change, were: density 1% low and 5% (45 cases); Young's modulus 18% low and 21% (29 cases); index 1% high and 3% (34 cases); dielectric constant κ 3% low and 37% (76 cases); Tauc gap 13% low and 23% (31 cases, and 1 with no value). Over amorphous materials of all sorts, they were 1% high and 2% for 50 bond lengths, and 1% high and 13% for 53 coordination numbers. No formation energy or thermal conductivity was compared.", "properties": {"density": {"bar": "met", "least_change_taken_as_resolved": "12%"}, "Young's modulus": {"bar": "missed, with an error in a change of 21% (23% among films), against a bar of 11% and 64% for predicting no change", "least_change_taken_as_resolved": "26%"}, "refractive index": {"bar": "missed, with an error in a change of 4.1% among films, against a bar of 3.5% and 19% for predicting no change", "least_change_taken_as_resolved": "7%"}, "dielectric constant κ": {"bar": "missed, with an error in a change of 37% (45% among films), against a bar of 15% and 90% for predicting no change", "least_change_taken_as_resolved": "57%"}, "mean bond length": {"bar": "missed, with an error in a change of 2.7% among films, against a bar of 2% and 22% for predicting no change", "least_change_taken_as_resolved": "4%"}, "mean coordination number": {"bar": "missed, with an error in a change of 13% (15% among films), against a bar of 10% and 69% for predicting no change", "least_change_taken_as_resolved": "17%"}}}, "atoms_in_the_cell": {"In": 24, "Mg": 2, "O": 62, "Sn": 12}, "density_g_per_cm3": 6.489, "youngs_modulus_gpa": 107.584, "mean_coordination": 5.658, "mean_bond_length_angstrom": 2.118, "formation_energy_ev_per_atom": -1.819, "bulk_modulus_gpa": 117.203, "shear_modulus_gpa": 39.934, "failures": [], "structure_from_the_learned_potential": {"cubic_cell_side_angstrom": 11.052, "positions_angstrom": {"In": [[4.56, 0.812, 4.932], [1.425, 5.082, 3.208], [8.072, 9.213, 1.666], [10.841, 4.883, 9.388], [9.508, 3.939, 4.71], [4.997, 7.459, 10.312], [0.103, 2.195, 1.545], [4.017, 2.857, 2.562], [2.649, 2.111, 10.23], [9.784, 10.919, 4.003], [7.932, 6.584, 6.894], [2.088, 10.904, 7.246], [7.492, 1.945, 2.751], [5.868, 3.795, 11.0], [8.543, 4.958, 1.27], [5.284, 0.056, 0.619], [5.252, 9.405, 7.367], [10.484, 1.677, 7.976], [6.427, 8.635, 4.377], [7.725, 0.845, 6.238], [2.642, 5.188, 0.217], [2.327, 0.239, 2.823], [8.421, 1.463, 10.802], [7.904, 9.577, 9.199]], "Mg": [[4.444, 6.524, 5.711], [1.197, 2.137, 4.88]], "O": [[4.706, 5.34, 9.945], [4.063, 6.715, 1.098], [3.948, 2.935, 8.571], [6.271, 7.996, 2.402], [7.631, 4.633, 10.381], [6.823, 2.368, 9.328], [4.117, 0.446, 7.0], [3.907, 3.366, 0.545], [9.265, 5.303, 8.012], [9.79, 7.993, 1.782], [9.432, 5.472, 3.147], [3.83, 7.638, 4.257], [8.442, 8.789, 3.853], [2.14, 9.255, 2.55], [0.371, 1.063, 3.382], [8.778, 2.506, 7.103], [9.554, 8.996, 10.439], [6.024, 2.169, 6.4], [7.924, 4.741, 5.625], [6.411, 4.88, 7.638], [2.632, 10.408, 4.99], [1.183, 0.892, 9.211], [4.363, 9.26, 0.349], [3.253, 9.277, 7.944], [1.723, 4.107, 9.71], [4.362, 0.788, 9.959], [5.805, 2.745, 3.807], [9.267, 0.276, 9.077], [7.213, 10.342, 0.064], [2.983, 1.987, 4.162], [1.393, 6.752, 1.079], [6.646, 10.921, 7.955], [3.45, 6.49, 7.474], [5.899, 5.854, 4.463], [4.469, 0.624, 2.501], [9.434, 10.697, 6.075], [8.696, 8.418, 7.666], [2.909, 7.373, 10.037], [8.302, 0.036, 2.561], [6.164, 10.557, 5.186], [0.855, 1.363, 6.557], [9.78, 2.994, 9.544], [6.564, 1.889, 0.871], [10.235, 0.645, 0.473], [8.673, 1.957, 4.477], [6.215, 8.299, 8.981], [6.05, 7.78, 6.251], [1.991, 1.294, 1.034], [11.003, 9.209, 4.505], [10.01, 5.737, 0.051], [1.204, 3.966, 1.527], [0.89, 6.916, 3.834], [0.464, 3.874, 4.628], [0.429, 9.645, 8.126], [9.065, 2.907, 1.574], [0.407, 6.924, 9.15], [1.053, 9.195, 10.985], [4.262, 4.489, 6.052], [9.646, 7.085, 5.683], [3.543, 4.875, 3.009], [6.406, 4.945, 1.727], [1.253, 7.989, 6.381]], "Sn": [[8.041, 3.826, 8.529], [10.952, 10.527, 10.033], [10.81, 7.539, 0.052], [5.309, 1.456, 8.295], [4.342, 4.793, 8.05], [2.024, 7.73, 8.254], [2.669, 8.354, 0.855], [6.091, 4.012, 5.415], [10.328, 8.846, 6.56], [5.134, 6.232, 2.699], [2.011, 8.514, 4.485], [9.948, 7.384, 3.72]]}}, "structure_relaxed_by_dft": {"cubic_cell_side_angstrom": 11.014, "positions_angstrom": {"In": [[4.558, 0.825, 4.909], [1.412, 5.073, 3.186], [8.038, 9.176, 1.657], [10.815, 4.858, 9.335], [9.489, 3.919, 4.739], [5.0, 7.429, 10.291], [0.1, 2.181, 1.515], [4.019, 2.859, 2.554], [2.637, 2.099, 10.188], [9.763, 10.904, 3.99], [7.891, 6.571, 6.872], [2.084, 10.875, 7.212], [7.464, 1.94, 2.744], [5.842, 3.782, 10.951], [8.516, 4.936, 1.264], [5.263, 0.06, 0.629], [5.242, 9.369, 7.329], [10.446, 1.673, 7.95], [6.375, 8.59, 4.346], [7.703, 0.834, 6.224], [2.635, 5.161, 0.214], [2.322, 0.246, 2.818], [8.379, 1.44, 10.772], [7.874, 9.54, 9.171]], "Mg": [[4.406, 6.498, 5.679], [1.203, 2.157, 4.868]], "O": [[4.688, 5.323, 9.91], [4.046, 6.686, 1.091], [3.935, 2.923, 8.543], [6.256, 7.955, 2.358], [7.596, 4.653, 10.338], [6.8, 2.359, 9.306], [4.094, 0.469, 6.965], [3.884, 3.348, 0.54], [9.241, 5.292, 7.976], [9.746, 7.948, 1.776], [9.413, 5.426, 3.141], [3.834, 7.634, 4.223], [8.392, 8.731, 3.859], [2.133, 9.228, 2.533], [0.372, 1.091, 3.369], [8.753, 2.519, 7.067], [9.51, 8.944, 10.404], [6.017, 2.166, 6.39], [7.896, 4.745, 5.601], [6.374, 4.865, 7.613], [2.622, 10.381, 4.973], [1.175, 0.885, 9.177], [4.36, 9.23, 0.361], [3.254, 9.256, 7.914], [1.73, 4.093, 9.652], [4.341, 0.773, 9.925], [5.786, 2.733, 3.808], [9.234, 0.269, 9.038], [7.201, 10.334, 0.061], [2.973, 1.995, 4.143], [1.389, 6.72, 1.084], [6.624, 10.883, 7.938], [3.417, 6.47, 7.435], [5.878, 5.846, 4.45], [4.47, 0.607, 2.521], [9.421, 10.671, 6.069], [8.659, 8.395, 7.631], [2.914, 7.36, 9.994], [8.252, 0.023, 2.57], [6.137, 10.502, 5.186], [0.847, 1.367, 6.531], [9.747, 2.977, 9.527], [6.512, 1.894, 0.879], [10.193, 0.61, 0.488], [8.652, 1.948, 4.464], [6.202, 8.259, 8.945], [6.021, 7.739, 6.228], [1.983, 1.26, 1.013], [10.958, 9.19, 4.474], [9.991, 5.689, 0.05], [1.197, 3.943, 1.514], [0.886, 6.9, 3.814], [0.483, 3.903, 4.66], [0.436, 9.596, 8.104], [9.025, 2.879, 1.545], [0.408, 6.895, 9.119], [1.051, 9.156, 10.947], [4.23, 4.469, 6.023], [9.625, 7.043, 5.674], [3.528, 4.868, 3.005], [6.385, 4.909, 1.73], [1.255, 7.968, 6.346]], "Sn": [[8.014, 3.823, 8.505], [10.913, 10.48, 10.002], [10.771, 7.496, 0.054], [5.288, 1.447, 8.271], [4.305, 4.781, 8.02], [2.012, 7.721, 8.224], [2.663, 8.324, 0.847], [6.07, 4.005, 5.408], [10.291, 8.817, 6.53], [5.118, 6.203, 2.683], [2.001, 8.495, 4.458], [9.902, 7.345, 3.712]]}}, "run_times": ["melt and quench on the learned potential PET-MAD-S 1.6 (with VASP's single points, to correct its pressure), 6 runs (100 to 103 atoms): 3,006 to 4,807 s each on 16 vCPUs (AMD EPYC).", "r²SCAN+rVV10 relaxation in VASP, 6 runs (100 to 103 atoms): 681 to 6,557 s each on 16 vCPUs (AMD EPYC).", "r²SCAN response to a field in VASP, 4 runs (100 atoms): 1,431 to 3,315 s each on 16 vCPUs (AMD EPYC).", "r²SCAN+rVV10 force constants in VASP, 4 runs (100 atoms): 946 to 1,487 s each on 16 vCPUs (AMD EPYC, Intel Xeon).", "r²SCAN+rVV10 elastic constants in VASP, 6 runs (100 to 103 atoms): 1,352 to 2,223 s each on 16 vCPUs (AMD EPYC, Intel Xeon).", "HSE06 levels in VASP, 4 runs (100 atoms): 238 to 431 s each on 16 vCPUs (AMD EPYC).", "r²SCAN optical spectrum in VASP, 4 runs (100 atoms): 1,639 to 2,281 s each on 16 vCPUs (AMD EPYC)."]}